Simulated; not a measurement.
{"formula": "Tl2HgCl3F", "space_group": "Immm", "property": "electric field gradients and quadrupole couplings", "method": {"name": "r²SCAN+rVV10", "program": "dft", "known_error": "These runs use's own PAW data, which differ from the ground state's."}, "notes": ["The gradients are for atoms at rest. Vzz is the tensor's principal value of largest size. A coupling is the size of eQVzz/h, for the isotope's tabulated quadrupole moment Q (Stone, IAEA, INDC(NDS)-0833, 2021). A site's number counts its element's sites in the structure's order.", "Spin–orbit coupling is left out, which can move the gradients at and beside Tl and Hg. In our tests it moved some heavy elements' by next to nothing, and Bi's in Bi₂Se₃ by over half.", "We haven't compared a gradient at Tl and Hg with measurement, so the known error doesn't cover it.", "The remaining notes are on the crystal's structure and ground state.", "Without spin–orbit coupling, the gap in r²SCAN+rVV10 of a halide of Tl or Pb is typically about 10% too narrow.", "With spin–orbit coupling a gap in r²SCAN+rVV10 is usually too narrow, so it needn't be nearer the real one than the gap without."], "values": {"sites": {"Tl": {"Vzz_1e21_V_per_m2": -5.62, "asymmetry": 0.54}, "Hg": {"Vzz_1e21_V_per_m2": -6.37, "asymmetry": 0.44, "Vzz_axis": "along a (towards a neighbouring F)", "isotope": "201Hg", "quadrupole_coupling_size_MHz": 59.6, "highest_NQR_line_MHz": 30.7}, "Cl1": {"Vzz_1e21_V_per_m2": 11.7, "asymmetry": 0.02, "isotope": "35Cl", "quadrupole_coupling_size_MHz": 23.2, "highest_NQR_line_MHz": 11.6}, "Cl2": {"Vzz_1e21_V_per_m2": 8.06, "asymmetry": 0.16, "isotope": "35Cl", "quadrupole_coupling_size_MHz": 15.9, "highest_NQR_line_MHz": 8.0}, "F": {"Vzz_1e21_V_per_m2": 12.8, "asymmetry": 0.06}}}, "structure": {"cell": {"a": 4.497, "b": 5.177, "c": 16.115}, "sites": [["Tl", "4i", 0, 0, 0.3568], ["Hg", "2a", 0, 0, 0], ["Cl", "2d", 0.5, 0, 0.5], ["Cl", "4i", 0, 0, 0.1652], ["F", "2b", 0, 0.5, 0.5]], "relaxed_in": "r²SCAN+rVV10", "starting_structure": "a calculated one from the Alexandria database"}, "ground_state": {"method": "r²SCAN+rVV10", "program": "dft", "energy_above_hull_meV_per_atom": 57, "magnetic_order": "none"}, "run_times": {"this_property": ["r²SCAN+rVV10 single point with electric field gradients (7 atoms, 240 k-points): 8 s on 4 vCPUs (Intel Xeon)."]}}